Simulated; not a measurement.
{"formula": "CdCrSnS4", "space_group": "Imma", "property": "band gap", "method": {"name": "HSE06, without phonons or spin–orbit coupling", "program": "dft", "known_error": "In our tests HSE06 left no gap in two magnets that are measured to have one of about 1 eV or more."}, "notes": ["The calculation keeps the crystal's symmetry, so it could miss a gap that needs orbitals or charges to order, or atoms to pair.", "The remaining notes are on the crystal's structure and ground state.", "Without a U, r²SCAN can turn an insulating sulfide or selenide with moments into a metal, as r²SCAN did GaV₄S₈ in our tests, though most such metals had no gap in HSE06 either.", "r²SCAN can give a metal moments that are too large, or that the real one lacks, and can choose the wrong order."], "structure": {"cell": {"a": 7.405, "b": 7.564, "c": 10.775}, "sites": [["Cd", "4e", 0, 0.25, 0.6297], ["Cr", "4c", 0.25, 0.25, 0.25], ["Sn", "4a", 0, 0, 0], ["S", "8h", 0, 0.0362, 0.2447], ["S", "8i", 0.2462, 0.25, 0.0278]], "relaxed_in": "r²SCAN", "starting_structure": "a calculated one from the Alexandria database"}, "values": {"band_gap_eV": 0.0}, "ground_state": {"method": "r²SCAN", "program": "dft", "energy_above_hull_meV_per_atom": 67, "band_gap_eV": 0.0, "band_gap_with_spin_orbit_eV": 0.0, "magnetic_order": "ferromagnetic"}, "notes_on_the_results": {"notes": ["Neither spin has a gap at the Fermi level in HSE06."]}, "run_times": {"this_property": ["HSE06 single point with band energies (14 atoms, 48 k-points, bands at 4 k-points, spin-polarised): 32 s on 16 vCPUs (AMD EPYC).", "PBEsol+U single point, 2 runs (14 atoms, 2×2×2 k-mesh, spin-polarised): 8 to 15 s each on 4 vCPUs (Intel Xeon).", "PBEsol+U search for the lowest filling of the orbitals (14 atoms, 2×2×2 k-mesh, spin-polarised, light settings): 2.8 min on 4 vCPUs (Intel Xeon).", "HSE06 single point (14 atoms, 48 k-points, spin-polarised): 70 s on 16 vCPUs (Intel Xeon).", "Together these used 40 vCPU-minutes."]}}